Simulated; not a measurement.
{"formula": "C13H19ClO3", "space_group": "P2_1", "property": "band gap", "method": {"name": "HSE06, without phonons or spin–orbit coupling, but for the values that name the coupling", "program": "dft", "known_error": "In our tests on crystals of molecules or rare-gas atoms, HSE06's gap was 2 to 4.6 eV narrower than our G₀W₀'s and 3.8 narrower than one measured band gap, though 0.3 above one edge of absorption."}, "notes": ["HSE06's band edges were sought on its k-mesh, at points where the ground state's bands lie at or near their edges, and where its own levels pointed to a narrower gap. So a place that symmetry doesn't fix is usually taken from those bands, and is only rough.", "Coordinates of k are in the reciprocal axes of the conventional cell."], "values": {"band_gap_eV": 4.89, "gap_type": "indirect", "valence_top_at": "zone-boundary point k = (0, 0.5, 0.5)", "conduction_bottom_at": "zone-boundary point k = (0.5, 0, −0.5)", "least_direct_gap_eV": 4.94, "least_direct_gap_at": "near k = (0.5, 0.43, −0.39)", "band_gap_with_spin_orbit_eV": 4.89}, "structure": {"cell": {"a": 7.18, "b": 6.843, "c": 12.274, "beta": 92.24}, "sites": [["C", "2a", -0.0041, 0, 0.1567], ["C", "2a", 0.0082, 0.7861, 0.1972], ["C", "2a", 0.1813, 0.7899, 0.5187], ["C", "2a", 0.1863, 0.9646, 0.5949], ["C", "2a", 0.1981, 0.0806, 0.1727], ["C", "2a", 0.2129, 0.7662, 0.237], ["C", "2a", 0.2216, 0.1008, 0.295], ["C", "2a", 0.2355, 0.8882, 0.3416], ["C", "2a", 0.2369, 0.2641, 0.1096], ["C", "2a", 0.2945, 0.8157, 0.037], ["C", "2a", 0.3167, 0.8934, 0.1532], ["C", "2a", 0.3703, 0.7232, 0.4829], ["C", "2a", 0.4753, 0.4233, 0.8217], ["H", "2a", 0.0261, 0.182, 0.8679], ["H", "2a", 0.0451, 0.5095, 0.9298], ["H", "2a", 0.0867, 0.258, 0.7378], ["H", "2a", 0.0459, 0.0104, 0.6129], ["H", "2a", 0.1033, 0.5878, 0.7994], ["H", "2a", 0.0978, 0.6718, 0.5514], ["H", "2a", 0.1352, 0.3771, 0.1279], ["H", "2a", 0.1503, 0.7968, 0.0082], ["H", "2a", 0.2282, 0.2365, 0.0218], ["H", "2a", 0.2632, 0.0863, 0.5612], ["H", "2a", 0.2639, 0.617, 0.2482], ["H", "2a", 0.3638, 0.6739, 0.0321], ["H", "2a", 0.3613, 0.914, 0.9802], ["H", "2a", 0.3627, 0.5748, 0.4494], ["H", "2a", 0.3753, 0.3221, 0.1309], ["H", "2a", 0.4031, 0.2828, 0.8208], ["H", "2a", 0.4164, 0.5137, 0.8851], ["H", "2a", 0.4821, 0.7332, 0.545], ["H", "2a", 0.4437, 0.494, 0.7437], ["O", "2a", 0.0935, 0.853, 0.4173], ["O", "2a", 0.2232, 0.2477, 0.3495], ["O", "2a", 0.4067, 0.8621, 0.3991], ["Cl", "2a", 0.3009, 0.8999, 0.7232]], "relaxed_in": "r²SCAN+rVV10", "starting_structure": "a measured one from the Crystallography Open Database"}, "ground_state": {"method": "r²SCAN+rVV10", "program": "dft", "energy_above_hull_meV_per_atom": 172, "band_gap_eV": 3.57, "magnetic_order": "none"}, "notes_on_the_results": {"notes": ["Spin–orbit coupling doesn't change the gap in r²SCAN on this structure, and so is taken not to change HSE06's.", "The remaining notes are on the crystal's structure and ground state.", "Its volume ends 7% smaller than in the measured structure from which it began. The calculation leaves out thermal and zero-point expansion."]}, "run_times": {"this_property": ["HSE06 single point with band energies (72 atoms, 8 k-points, bands at 5 k-points): 48 s on 16 vCPUs (Intel Xeon).", "r²SCAN single point, 2 runs (72 atoms): 15 s (18 k-points) and 2.0 min (64 k-points) on 16 vCPUs (Intel Xeon).", "r²SCAN single point with band energies, 3 runs (72 atoms, 18 k-points): from 35 s (bands at 20 k-points) to 62 s (bands at 66 k-points) on 16 vCPUs (Intel Xeon), summing to 2.2 min.", "r²SCAN+SOC single point with band energies (72 atoms, 18 k-points, with a search for the band edges over many further k-points): 4.1 min on 16 vCPUs (Intel Xeon).", "Together these used 2.5 vCPU-hours.", "Of these, the runs added for a study of the band edges with spin–orbit coupling (methods run: r²SCAN, r²SCAN+SOC) used 2.3 vCPU-hours.", "A calculation may also rest on runs that weren't added for it."]}}